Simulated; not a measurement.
{"film": "amorphous In–Ga–Zn oxide (In:Ga:Zn = 2:1:2)", "defect": "an oxygen vacancy", "method": "Plane-wave PAW DFT in VASP 6.6.1, with the potentials In_d, Ga_d_GW, Zn, O and H, at 450 eV, in a periodic amorphous cell of about 72 metal atoms, made self-consistent at the one k-point (¼, ¼, ¼). Each run begins with a rough one in PBEsol, which in a charged cell gives a BRMIX warning, as it starts from neutral atoms. Every run is a single point at a structure that r²SCAN relaxed in our DFT code, in a cell that a learned potential had quenched. A defect's structure is a minimum from a search about one site. It needn't be the lowest there, nor its charge the stable one. The cell has one defect for about 100 O, and a uniform background cancels any charge. Its O are matched to the perfect film's by the least movement, which also names any vacant site, and a distance from the defect is from the nearest of that site and its H. r²SCAN and LAK are meta-GGAs, and HSE06 is a screened hybrid. A quadrupole coupling, as NMR sees it, is C_Q = eQV_zz/h, where V_zz is the largest principal value in size of the electric field gradient at the nucleus, with the atoms at rest and no spin. η is that tensor's asymmetry, from 0 to 1, and near 1 the sign of C_Q means little. Q is 2.85783 for ²H, −25.58 for ¹⁷O, 772 for ¹¹⁵In, 107 for ⁷¹Ga and 122 for ⁶⁷Zn, in mb (Pyykkö, Mol. Phys. 116, 1328, 2018), the last good to 8%. The cores are frozen, so their polarisation is left out. The atoms described are any H, any hydroxyl's O, the nearest metal to any H on metal and, where electrons are trapped, the nearby metal or pair of metals whose spheres gain most s electrons in r²SCAN. Beside an H, those must also match the metals that hold the electrons in our DFT code. If that leaves no O or no metal, the most changed one is added, which is that within 4 Å whose 1s level the defect moves most, up or down. In, Ga and Zn count as bonded to O within 2.65, 2.35 and 2.5 Å, and to H within 2.45, 2.2 and 2.25, and H to O within 1.3.", "film's_making": "The film is modelled by 7 cubic, periodic and stoichiometric cells of 161 atoms, with no surface and no hydrogen of their own. A learned potential cooled each from a melt, at 10 K/ps from 1,900 to 700 K, at no pressure. 1 more of this film's cells was dropped for beginning to crystallise. r²SCAN relaxed the cells to zero pressure, though a cube keeps a shear stress of about 1 GPa, and aged them: it put a vacancy (neutral, and +2) or a proton at each O, or a hydride beside each metal atom, relaxed, undid that and relaxed again, and kept any form that was over 0.04 eV lower with no O–O or metal–metal bond. A wider search can still find lower ones. A sputtered or ALD film isn't made so, and its structure may differ.", "known_errors": "Against PySCF's r²SCAN with all electrons in 11 small molecules, the gradients at In, Ga and Zn were on average 10 to 12% too small with the usual potentials, and 2 to 4% with semicore ones, which free the next s and p shells. With either they were about 4% too small at O, and 3% too large at H. In four cells of amorphous InGaZnO₄, semicore potentials raised In's by 10%, Ga's by 9% and Zn's by 4%. No value here is corrected for that. In five defects' cells with the usual potentials, a cutoff of 600 eV or four k-points moved an element's in r²SCAN by under 1% on average. No larger cell was tried, and no second code has repeated a film.", "lab_check": "Against seven measured couplings of Zn, Ga and O in crystalline oxides and hydroxides, r²SCAN's median miss was 20%, which misses our bar of 15%, LAK's 20% and HSE06's 18%. r²SCAN's were 20 to 26% too small at three Ga, 43% at the one Zn, and up to 17% too large at three O. With semicore potentials, which we tried afterwards, its median miss was 18%. We found none at In or H, or in a film.", "series": "Quadrupole couplings: oxygen vacancies in amorphous In–Ga–Zn oxide (In:Ga:Zn = 2:1:2)", "cell": {"name": "cell 5, site 114", "atoms_with_no_defect": "In28 Ga14 Zn28 O91", "side_Å": 12.76, "film's_density_g/cm³": 6.03}, "charge": "0", "metals_about_the_vacant_site_in_the_perfect_film": "Ga2Zn", "atoms_within_4_Å_of_the_defect_or_described_below,_by_their_numbers_in_this_cell,_xyz_in_Å": "the vacant site: 0.00 0.00 0.00; Ga 33: -0.49 0.72 1.02; Zn 46: -1.48 -1.06 -0.61; O 124: 0.09 2.47 0.33; Ga 28: 1.57 2.00 -0.86; O 146: 0.71 0.56 2.54; Zn 50: 0.87 -2.71 -0.04; O 83: -0.96 -0.31 -2.68; O 86: 1.36 -1.90 -1.76; O 122: 1.98 -1.78 1.29; O 111: 2.79 1.27 0.52; O 108: -2.64 1.55 -0.88; O 153: -2.00 1.30 2.13; O 101: -0.96 -3.12 -0.63; O 90: 2.32 1.00 -2.22; Ga 37: 3.12 -0.37 1.21; In 17: 0.52 -1.51 2.96; In 26: 1.11 -0.41 -3.19; O 88: -2.77 -1.79 0.96; O 71: 0.14 2.59 -2.36; In 5: -1.77 1.67 -2.88; Zn 66: -3.05 -0.45 2.23; O 100: -0.01 -3.29 2.09; O 81: -3.29 -1.36 -1.62", "about_this_form": ["In r²SCAN this form's highest filled level lies 0.3 to 0.7 eV under the conduction edge. ", "The film doesn't go back once this defect is undone, so its changes include a lasting rearrangement."], "nuclei": [{"nucleus": "¹⁷O of atom 71", "is": "the most changed O within 4 Å", "neighbours_(and_how_many_O_each_metal_has)": "Zn at 1.95 Å (4 O), Ga at 2.15 Å (5 O), In at 2.18 Å (6 O), In at 2.24 Å (6 O)", "from_the_defect_Å": 3.5, "in_the_perfect_film": "Zn at 1.90 Å (4 O), In at 2.04 Å (6 O), In at 2.08 Å (5 O)", "moved_from_there_Å": 0.33, "in_the_perfect_film_in_r²SCAN": {"C_Q_MHz": 4.34, "η": 0.35}, "C_Q_MHz": {"r²SCAN": -2.07, "LAK": -1.96, "HSE06": -2.2}, "η": {"r²SCAN": 0.68, "LAK": 0.73, "HSE06": 0.64}}, {"nucleus": "⁷¹Ga of atom 33", "is": "a metal with a share of the trapped electrons", "neighbours": "O at 1.94, 1.96 and 1.97 Å; nearest metal Zn at 2.61 Å", "from_the_defect_Å": 1.34, "in_the_perfect_film": "O at 1.82, 1.84, 1.86 and 1.88 Å; nearest metal In at 2.91 Å", "moved_from_there_Å": 0.62, "s_electrons_gained_in_r²SCAN": 0.14, "in_the_perfect_film_in_r²SCAN": {"C_Q_MHz": 15.8, "η": 0.6}, "C_Q_MHz": {"r²SCAN": -22.6, "LAK": -24.6, "HSE06": -23.9}, "η": {"r²SCAN": 0.13, "LAK": 0.12, "HSE06": 0.12}}, {"nucleus": "⁶⁷Zn of atom 46", "is": "a metal with a share of the trapped electrons", "neighbours": "O at 2.10, 2.13, 2.15 and 2.27 Å; nearest metal Ga at 2.61 Å", "from_the_defect_Å": 1.92, "in_the_perfect_film": "O at 2.01, 2.08, 2.11, 2.11 and 2.16 Å; nearest metal In at 3.02 Å", "moved_from_there_Å": 0.17, "s_electrons_gained_in_r²SCAN": 0.05, "in_the_perfect_film_in_r²SCAN": {"C_Q_MHz": 16.9, "η": 0.59}, "C_Q_MHz": {"r²SCAN": 10.8, "LAK": -11.8, "HSE06": -11.6}, "η": {"r²SCAN": 0.93, "LAK": 0.97, "HSE06": 0.98}}], "other_atoms_within_4_Å": {"columns": "the atom (and its neighbours), its distance from the defect in Å, C_Q in MHz in the perfect film in r²SCAN, the same here in r²SCAN, LAK and HSE06, and η here in r²SCAN", "rows": ["O 124 (Ga2Zn2, was InGaZn2) 2.49 4.11 3.63 3.50 3.75 0.40", "Ga 28 (5 O, was 4 O) 2.69 23.3 -24.3 -24.5 -25.3 0.77", "O 146 (InGa2) 2.70 5.51 5.82 5.55 5.93 0.63", "Zn 50 (5 O) 2.84 19.2 23.3 23.8 23.5 0.67", "O 83 (In3Zn) 2.87 -2.66 1.97 1.81 2.22 0.92", "O 86 (In2Zn, was In2GaZn) 2.93 -2.98 4.85 4.41 5.15 0.37", "O 122 (In2GaZn) 2.96 2.83 2.36 2.15 2.52 0.75", "O 111 (InGa2) 3.10 5.31 5.55 5.17 5.78 0.29", "O 108 (In3) 3.18 3.98 4.52 4.29 4.85 0.40", "O 153 (InGaZn2) 3.20 -2.32 -2.38 -2.25 -2.57 0.99", "O 101 (InZn3) 3.33 1.70 2.04 1.96 2.10 0.66", "O 90 (In2Ga) 3.36 5.93 6.76 6.33 7.02 0.17", "Ga 37 (4 O) 3.36 -11.3 -18.6 -18.6 -19.5 0.27", "In 17 (5 O) 3.37 126 -178 -178 -188 0.28", "In 26 (5 O) 3.41 -309 127 126 133 0.36", "O 88 (In2Zn2) 3.44 -2.24 -2.39 -2.30 -2.53 0.68", "In 5 (6 O) 3.77 -145 -94 -93 -99 0.07", "Zn 66 (4 O) 3.80 31.2 28.3 29.0 28.7 0.76", "O 100 (In2Zn2) 3.89 3.17 4.06 3.85 4.22 0.64", "O 81 (In3Zn) 3.92 -2.05 -1.97 -1.74 -2.16 0.77"]}, "run_times": ["r²SCAN ground state, with core levels and field gradients, in VASP, 2 runs (160 to 161 atoms): 564 to 565 s each on 16 vCPUs (AMD EPYC).", "LAK ground state, with core levels and field gradients, in VASP (160 atoms): 909 s on 16 vCPUs (AMD EPYC).", "HSE06 ground state, with core levels and field gradients, in VASP (160 atoms): 3,589 s on 16 vCPUs (AMD EPYC)."]}